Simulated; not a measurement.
{"formula": "Bi2Te1.467Se1.533", "space_group": "R-3m", "property": "random alloy", "of": {"alloy": "Bi2(Te1-xSex)3", "x": 0.511}, "method": {"name": "r²SCAN+rVV10 on a special quasirandom cell of 75 atoms, at 0 K and without the entropy of mixing; the gap is HSE06's without spin–orbit coupling, self-consistent on one k-point, plus what a dense mesh adds in the end members, and with degenerate band edges averaged", "program": "The DFT code, and icet 4.0 for the arrangement", "known_error": "In our tests on 56 compounds of Tl, Pb or Bi, HSE06 without spin–orbit coupling missed the measured gap by 0.5 eV on average, and was usually too wide; in 15 alloys, mostly of tetrahedral semiconductors, its bowing was 0.2 eV off on average."}, "notes": ["The distances are means over each shared site's 3 or 6 nearest atoms.", "Te is spread evenly over 2 kinds of site, though real atoms may prefer one.", "The formation energy is relative to rhombohedral Bi, trigonal Se and trigonal Te.", "Our list of phases has no other structure of this formula, so none was compared.", "Coordinates of k are in the reciprocal axes of the conventional cell."], "values": {"band_gap_eV": 0.73, "band_gap_with_spin_orbit_eV": null, "gap_type": "direct", "valence_top_at": "Γ", "conduction_bottom_at": "Γ", "gaps_to_the_conduction_edge_at_other_points_eV": {"zone-boundary point k = (0, 0, 1.5)": 1.0}, "bowing_at_this_x_eV": 0.42, "end_members_gaps_in_this_structure_eV": {"Bi2Te3": 0.86, "Bi2Se3": 0.82}, "mixing_energy_meV_per_atom": 13.9, "interaction_parameter_eV_per_shared_site": 0.093, "formation_energy_eV_per_atom": -0.343, "density_g_per_cm3": 7.51, "volume_Å3_per_atom": 32.12, "volume_above_vegards_law_percent": 0.6, "mean_nearest_neighbour_distances_Å": {"Bi–Te": 3.12, "Bi–Se": 3.0}}, "structure": {"cell": {"a": 4.264, "c": 30.595}, "sites": [["Bi", "6c", 0, 0, 0.3981], [{"Te": 0.489, "Se": 0.511}, "3a", 0, 0, 0], [{"Te": 0.489, "Se": 0.511}, "6c", 0, 0, 0.2151]], "relaxed_in": "r²SCAN+rVV10", "starting_structure": "one between the relaxed Bi2Te3 and Bi2Se3, both begun in the structure of Bi2Te3, which is a measured one from the Crystallography Open Database"}, "ground_state": {"method": "r²SCAN+rVV10", "program": "dft", "energy_above_hull_meV_per_atom": 26}, "notes_on_the_results": {"notes": ["The gap with spin–orbit coupling has no value, since the coupling may have inverted r²SCAN+rVV10's bands, whose gap is 0.55 eV without it. Taken as it stands, the coupling's change of −0.38 eV would give 0.35 eV.", "Among measured and predicted phases the hull is of Bi2Te2Se (R-3m) and Bi2Se3 (R-3m), and lies 12 meV per atom below the end members in this structure, from which the mixing energy is taken.", "The structure is the supercell's average, in Bi2Te3's symmetry, and the atoms lie up to 0.22 Å from its sites. A learned potential took the relaxation's first steps, and DFT finished it."]}, "run_times": {"this_property": ["r²SCAN+rVV10 single point, 6 runs (5 atoms): from 10 s (100 k-points) to 25 s (100 k-points, spin-polarised) on 4 vCPUs, summing to 1.7 min.", "r²SCAN+rVV10 relaxation, 5 runs (5 atoms): from 28 s (64 k-points, 5 steps) to 77 s (121 k-points, 8 steps) on 4 vCPUs (Intel Xeon), summing to 4.5 min.", "r²SCAN+rVV10 relaxation, 3 runs: from 31 s (5 atoms, 338 k-points, 8 steps) to 28 min (75 atoms, 2×2×2 k-mesh, 6 steps) on 16 vCPUs (Intel Xeon), summing to 30 min.", "r²SCAN+rVV10 single point with band energies, 6 runs (5 atoms): from 8 s (144 k-points, bands at 23 k-points) to 20 s (144 k-points, bands at 94 k-points) on 4 vCPUs, summing to 81 s.", "r²SCAN+rVV10 single point with band energies (75 atoms, 1 k-point, bands at 8 k-points): 18 min on 16 vCPUs (Intel Xeon).", "r²SCAN+rVV10+SOC single point with band energies, 3 runs (5 atoms, bands at 6 k-points): from 28 s (100 k-points) to 52 s (15 k-points) on 4 vCPUs (Intel Xeon), summing to 2.1 min.", "r²SCAN+rVV10+SOC single point with band energies (5 atoms, 100 k-points, with a search for the band edges): 66 s on 16 vCPUs (Intel Xeon).", "r²SCAN+rVV10+SOC single point with band energies (75 atoms, 1 k-point, bands at 1 k-point): 12 min on 32 vCPUs (AMD EPYC).", "The learned potential PET-MAD, first guess at the structure, which DFT may not use (5 atoms): 11 s on 4 vCPUs (Intel Xeon).", "The learned potential PET-MAD, relaxations of the shaken end members, with the choice of their supercell (75 atoms): 25 s on 4 vCPUs (Intel Xeon).", "HSE06 single point with band energies, 4 runs (5 atoms, bands at 6 k-points): from 66 s (121 k-points) to 2.5 min (15 k-points) on 16 vCPUs, summing to 6.4 min.", "icet and the learned potential PET-MAD, search for a special quasirandom structure, and its relaxation to start DFT from (75 atoms): 42 s on 4 vCPUs (Intel Xeon).", "HSE06 single point with unfolded bands (75 atoms, 1 k-point, bands at 3 k-points): 19 min on 32 vCPUs (AMD EPYC).", "Together these used 32 vCPU-hours.", "Of these, the runs added for a random alloy's supercell used 31 vCPU-hours.", "Its runs, timed or not, include those on its pure end members."]}}